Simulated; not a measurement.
{"formula": "Bi3B5O12", "space_group": "Pnma", "property": "electric field gradients and quadrupole couplings", "method": {"name": "r²SCAN+rVV10", "program": "dft", "known_error": "In our tests on 74 crystals, 83 quadrupole couplings of various elements lay typically 10% from the measured ones, and within 25% four times in five, though small ones can be far off."}, "notes": ["The gradients are for atoms at rest. Vzz is the tensor's principal value of largest size. A coupling is the size of eQVzz/h, for the isotope's tabulated quadrupole moment Q (Stone, IAEA, INDC(NDS)-0833, 2021, and for Bi arXiv:2503.19488). A site's number counts its element's sites in the structure's order. The gradients are calculated with harder PAW data than usual, which can change the gradients at elements other than Bi by about a tenth.", "Spin–orbit coupling is left out, which can move the gradients at and beside Bi. In our tests it moved some heavy elements' by next to nothing, and Bi's in Bi₂Se₃ by over half.", "The remaining notes are on the crystal's structure and ground state.", "Without spin–orbit coupling, a wide gap in r²SCAN+rVV10 of an oxide of Bi is typically within about 10% of the measured edge of absorption.", "With spin–orbit coupling a gap in r²SCAN+rVV10 is usually too narrow, so it needn't be nearer the real one than the gap without."], "caution": "Some of these results are doubtful; see the notes after them.", "values": {"sites": {"Bi1": {"Vzz_1e21_V_per_m2": -63.5, "asymmetry": 0.26, "Vzz_axis": "at 25° to its shortest bond (to O)", "isotope": "209Bi", "quadrupole_coupling_size_MHz": 648, "highest_NQR_line_MHz": 107}, "Bi2": {"Vzz_1e21_V_per_m2": -54.9, "asymmetry": 0.79, "Vzz_axis": "at 26° to its shortest bond (to O)", "isotope": "209Bi", "quadrupole_coupling_size_MHz": 560, "highest_NQR_line_MHz": 88.4}, "B1": {"Vzz_1e21_V_per_m2": 0.37, "asymmetry": 0.8, "isotope": "11B", "quadrupole_coupling_size_MHz": 0.361, "highest_NQR_line_MHz": 0.199}, "B2": {"Vzz_1e21_V_per_m2": 3.07, "asymmetry": 0.1, "isotope": "11B", "quadrupole_coupling_size_MHz": 3.02, "highest_NQR_line_MHz": 1.51}, "B3": {"Vzz_1e21_V_per_m2": -1.01, "asymmetry": 0.44, "isotope": "11B", "quadrupole_coupling_size_MHz": 0.989, "highest_NQR_line_MHz": 0.511}, "B4": {"Vzz_1e21_V_per_m2": 2.98, "asymmetry": 0.33, "isotope": "11B", "quadrupole_coupling_size_MHz": 2.93, "highest_NQR_line_MHz": 1.49}, "O1": {"Vzz_1e21_V_per_m2": 6.85, "asymmetry": 0.15, "isotope": "17O", "quadrupole_coupling_size_MHz": 4.24, "highest_NQR_line_MHz": 1.27}, "O2": {"Vzz_1e21_V_per_m2": 9.75, "asymmetry": 0.53, "isotope": "17O", "quadrupole_coupling_size_MHz": 6.03, "highest_NQR_line_MHz": 1.72}, "O3": {"Vzz_1e21_V_per_m2": -9.38, "asymmetry": 0.1, "isotope": "17O", "quadrupole_coupling_size_MHz": 5.8, "highest_NQR_line_MHz": 1.74}, "O4": {"Vzz_1e21_V_per_m2": 7.26, "asymmetry": 0.37, "isotope": "17O", "quadrupole_coupling_size_MHz": 4.49, "highest_NQR_line_MHz": 1.31}, "O5": {"Vzz_1e21_V_per_m2": -8.05, "asymmetry": 0.49, "isotope": "17O", "quadrupole_coupling_size_MHz": 4.98, "highest_NQR_line_MHz": 1.43}, "O6": {"Vzz_1e21_V_per_m2": 7.59, "asymmetry": 0.62, "isotope": "17O", "quadrupole_coupling_size_MHz": 4.7, "highest_NQR_line_MHz": 1.32}, "O7": {"Vzz_1e21_V_per_m2": 6.92, "asymmetry": 0.16, "isotope": "17O", "quadrupole_coupling_size_MHz": 4.29, "highest_NQR_line_MHz": 1.28}, "O8": {"Vzz_1e21_V_per_m2": -3.87, "asymmetry": 0.97, "isotope": "17O", "quadrupole_coupling_size_MHz": 2.39, "highest_NQR_line_MHz": 0.636}, "O9": {"Vzz_1e21_V_per_m2": -8.13, "asymmetry": 0.65, "isotope": "17O", "quadrupole_coupling_size_MHz": 5.03, "highest_NQR_line_MHz": 1.41}}}, "structure": {"cell": {"a": 6.524, "b": 7.714, "c": 18.446}, "sites": [["Bi", "4c", 0.0374, 0.25, 0.1857], ["Bi", "8d", 0.0136, 0.5149, 0.5968], ["B", "4c", 0.2043, 0.25, 0.9888], ["B", "4c", 0.3315, 0.25, 0.4812], ["B", "4c", 0.4352, 0.25, 0.6109], ["B", "8d", 0.1285, 0.5954, 0.2313], ["O", "4c", 0.0291, 0.25, 0.0405], ["O", "4c", 0.1378, 0.25, 0.9141], ["O", "4c", 0.1849, 0.25, 0.4265], ["O", "4c", 0.276, 0.25, 0.5532], ["O", "4c", 0.3399, 0.25, 0.1476], ["O", "4c", 0.3789, 0.25, 0.7692], ["O", "8d", 0.1126, 0.5932, 0.1569], ["O", "8d", 0.1488, 0.057, 0.2666], ["O", "8d", 0.1739, 0.5914, 0.5011]], "relaxed_in": "r²SCAN+rVV10", "starting_structure": "a calculated one from the Materials Project"}, "ground_state": {"method": "r²SCAN+rVV10", "program": "dft", "energy_above_hull_meV_per_atom": 16, "magnetic_order": "none"}, "notes_on_the_results": {"notes": ["By Löwdin's projections, Bi1's p orbital along the axis of Vzz holds 0.63 electrons, and the two across it 0.45 each on average; Bi2's p orbital along the axis of Vzz holds 0.63 electrons, and the two across it 0.47 each on average. These counts move charge from anions to cations, so they compare only between sites with like neighbours, and to about 0.03 electron. In our tests an imbalance of under 0.2 electron followed the gradient poorly.", "Where the asymmetry is near 1, Vzz's sign and axis say little.", "The remaining notes are on the crystal's structure and ground state.", "The ground state's band edges weren't searched for again with spin–orbit coupling, so its gap with that may be too wide."]}, "run_times": {"this_property": ["r²SCAN+rVV10 single point with electric field gradients (80 atoms, 48 k-points, 800 eV cutoff): 2.7 min on 16 vCPUs (AMD EPYC).", "r²SCAN+rVV10 single point (80 atoms, 48 k-points): 72 s on 16 vCPUs (AMD EPYC).", "Together these used 63 vCPU-minutes."]}}